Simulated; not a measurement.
{"formula": "Li3Y2PaS6", "space_group": "C2/m", "property": "magnetic ground state among collinear orders", "method": {"name": "r²SCAN", "program": "dft", "known_error": "On compounds of Ce, Yb and the actinides in our tests, it told rightly whether a magnet has a net moment or is an antiferromagnet in 29 of 41, and gave moments to 30 of 43 that have no magnetic order. Its competing phases and elements may have used any of our builds. Put on one zero, their energies agreed within 0.13 meV per atom in nine of ten, but about one magnetic run in fifty ended in another state."}, "notes": ["The moments are spins alone, and a site's is that within a sphere whose radius is about 0.4 of its atom's shortest bond.", "The values with spin–orbit coupling rest on a further run, with no atom moved and the spins started along c. All the others leave it out.", "Few compounds of Pa have been made, so a missing competing phase is likelier than usual.", "A partly filled 5f shell has several states in r²SCAN, and a calculation can end in one that is up to 0.1 eV per atom above the lowest, with another gap and another ranking of the magnetic orders.", "The moments on protactinium are the spins alone, without the orbital moment, which opposes the spin and is usually as large or larger. The real moments on protactinium, and their order, may be quite different, or they may vanish.", "r²SCAN puts the filled 5f levels of protactinium too high and the empty ones too low, which can close a gap.", "r²SCAN can give a metal moments that are too large, or that the real one lacks, and can choose the wrong order."], "caution": "Some of these results are doubtful; see the notes after them.", "values": {"magnetic_order": "antiferromagnetic", "kind_of_order_is_decided_in_this_method": true, "net_moment_μB_per_formula_unit": 0.0, "site_moments_μB": {"Y": [0.06, -0.06], "Pa": [1.0, -1.0]}, "with_spin_orbit": {"sizes_of_spin_moments_μB": {"Pa": 0.9}}, "without_it_on_the_same_k_points": {"sizes_of_spin_moments_μB": {"Pa": 1.01}}, "list_of_orders": [{"order": "the ground state's order (spins opposed in all of the Pa–Pa pairs at 6.60 Å and none at 6.76 Å)", "energy_meV_per_magnetic_atom": -7.4}, {"order": "spins opposed in none of the Pa–Pa pairs at 6.60 Å and 2/3 at 6.76 Å", "energy_meV_per_magnetic_atom": -2.6}, {"order": "spins opposed in all of the Pa–Pa pairs at 6.60 Å and 2/3 at 6.76 Å", "energy_meV_per_magnetic_atom": -0.9}, {"order": "parallel spins", "energy_meV_per_magnetic_atom": 0}]}, "structure": {"cell": {"a": 6.762, "b": 11.711, "c": 6.598, "beta": 109.98}, "sites": [["Li", "2a", 0, 0, 0], ["Li", "4g", 0, 0.3314, 0], ["Y", "4h", 0, 0.1667, 0.5], ["Pa", "2d", 0, 0.5, 0.5], ["S", "4i", 0.2513, 0, 0.7544], ["S", "8j", 0.2482, 0.1667, 0.2449]], "relaxed_in": "r²SCAN", "starting_structure": "a calculated one from the Alexandria database"}, "ground_state": {"method": "r²SCAN", "program": "dft", "energy_above_hull_meV_per_atom": 48}, "notes_on_the_results": {"notes": ["By their coarse meshes of k-points, the list's energies can be several meV off.", "Spins are opposed in all of the Pa–Pa pairs at 6.60 Å and in none at 6.76 Å. The spins form alternating (001) layers, 6.2 Å apart. With its spins parallel, the net moment is 1.39 μB per formula unit, which counts the spin outside the spheres too.", "This is the lowest state found from seven collinear starts. The list's distances and energies, per Pa, are from rougher runs with fewer k-points, on the structure relaxed from parallel spins. With the full k-points, and relaxed only where that promised a gain, this state lies 7.2 meV per Pa below parallel spins. Relaxing this order promised next to no gain, so its structure is the one to which the parallel start relaxed. The list leaves out further states, from +3.2 up."]}}